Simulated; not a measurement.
{"formula": "RbSr(BH4)3", "space_group": "Pna2_1", "property": "piezoelectric response", "method": {"name": "r²SCAN, from the Berry phases and stresses of strained cells, the Born charges and the vibrations at Γ, at 0 K", "program": "dft", "known_error": "In our tests of r²SCAN on three crystals like wurtzite, d₃₃ was 2 to 20% from the measured one, and a soft crystal's coefficients, or those whose electrons' and atoms' parts largely cancel, can be much further off."}, "notes": ["The coefficients are the independent ones of one domain, in Voigt's notation, with x along a and y in the plane of a and b. e is for a held strain, and d for a free crystal. Both change sign in the inverted crystal.", "The remaining notes are on the crystal's structure and ground state.", "The gap in r²SCAN is typically 20 to 30% too narrow, by our tests."], "caution": "Some of these results are doubtful; see the notes after them.", "values": {"largest_longitudinal_e_C_per_m2": null, "largest_longitudinal_d_pC_per_N": null, "largest_shear_d_pC_per_N": null, "size_of_hydrostatic_d_pC_per_N": null, "largest_longitudinal_g_mV_m_per_N": null, "largest_thickness_coupling_k2_percent": null, "largest_shear_thickness_coupling_k2_percent": null, "largest_clamped_film_e31f_C_per_m2": null, "largest_harvesting_figure_GPa": null, "e_C_per_m2": null, "d_pC_per_N": null}, "structure": {"cell": {"a": 8.123, "b": 8.008, "c": 11.738}, "sites": [["Rb", "4a", 0.027, -0.0032, -0.052], ["Sr", "4a", 0.022, 0.4949, 0.2047], ["B", "4a", 0.0325, 0.5661, 0.4587], ["B", "4a", 0.1644, 0.1765, 0.6714], ["B", "4a", 0.3083, 0.6892, 0.7482], ["H", "4a", 0.062, 0.3468, 1.0139], ["H", "4a", 0.0211, 0.1989, 0.6452], ["H", "4a", 0.1359, 0.5023, 0.5204], ["H", "4a", 0.1035, 0.654, 0.3892], ["H", "4a", -0.0467, 0.4549, 0.4141], ["H", "4a", 0.0478, 0.1782, 0.2191], ["H", "4a", 0.2949, 0.791, 0.8256], ["H", "4a", 0.226, 0.7346, 0.6668], ["H", "4a", 0.2193, 0.2935, 0.726], ["H", "4a", 0.2524, 0.6582, 0.0852], ["H", "4a", 0.1702, 0.0503, 0.7293], ["H", "4a", 0.2336, 0.053, 0.2827]], "relaxed_in": "r²SCAN", "starting_structure": "a calculated one from the Materials Project"}, "ground_state": {"method": "r²SCAN", "program": "dft", "energy_above_hull_meV_per_atom": 0, "magnetic_order": "none"}, "notes_on_the_results": {"notes": ["No reliable coefficients were found. With the atoms free, the lowest eigenvalue of the elastic constants, which counts a shear's constant twice, is −86.8 GPa. That rests on the vibration at 8 cm⁻¹, a small error in which would change it greatly, so the calculation can't tell whether the crystal is mechanically stable. The lowest eigenvalue belongs to the strain ε₆, with x along a and y in the plane of a and b. What the strained cells gave in r²SCAN follows. Those numbers are for a cell that is held in this shape, and don't count as results. Elastic constants, with the atoms free and no field: C₁₁ = 20.0, C₁₂ = 12.4, C₁₃ = 11.8, C₂₂ = 28.8, C₂₃ = 12.3, C₃₃ = 33.5, C₄₄ = 6.7, C₅₅ = 6.8 and C₆₆ = −43.4 GPa. Piezoelectric stress coefficients, with x along a and y in the plane of a and b: e₁₅ = 0.20, e₂₄ = 0.01, e₃₁ = −0.17, e₃₂ = 0.02 and e₃₃ = 0.12 C/m².", "The lowest vibration at Γ, at 8 cm⁻¹, is too near zero to tell whether the crystal would distort.", "The remaining notes are on the crystal's structure and ground state.", "The crystal's relaxation moved far from the starting structure."]}, "run_times": {"this_property": ["r²SCAN DFPT Γ-point phonons, permittivity and Born charges with their ground state (68 atoms, 18 k-points, further k-points of its own for the field's response): 3.1 min on 16 vCPUs (AMD EPYC).", "r²SCAN single point with Berry-phase polarisation, 7 runs (68 atoms, 3×3×3 k-mesh): 7 to 9 s each on 16 vCPUs, summing to 57 s.", "Together these used 65 vCPU-minutes."]}}